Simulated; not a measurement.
{"formula": "Y2O3", "space_group": "P-3m1", "property": "infrared spectrum", "method": {"name": "r²SCAN, from the harmonic vibrations at Γ and the Born charges", "program": "dft", "known_error": "In our tests of r²SCAN on 200 measured infrared and Raman lines of 41 crystals, half of the frequencies were within 1.6% and nine in ten within 7%, soft ones worst, but no intensity was compared with a measurement."}, "notes": ["By symmetry, the optical modes are 2A1g + 2Eg, seen in Raman spectra alone; and 2A2u + 2Eu, seen in infrared spectra alone.", "The lines are at their harmonic, transverse frequencies. Stability away from Γ wasn't calculated. Intensities are areas, averaged over directions and for a mole of the formula as it's written. A relative one has the largest as 100, and is null where symmetry forbids the line. Brackets give the direction of the field that is absorbed. Only the main shares of the kinetic energy are given. A line with no motion named may still stretch bonds.", "The remaining notes are on the crystal's structure and ground state.", "The gap in r²SCAN is typically 20 to 30% too narrow, by our tests."], "caution": "Some of these results are doubtful; see the notes after them.", "values": {"infrared_active_lines": 4, "strongest_line_cm-1": 223, "its_intensity_km_per_mol": 1594, "total_intensity_km_per_mol": 4292, "highest_polar_longitudinal_frequency_cm-1": 649, "lines": [{"frequency_cm-1": 141, "symmetry": "Eg", "relative_intensity": null, "raman_active": true, "kinetic_energy": "Y 95%"}, {"frequency_cm-1": 223, "symmetry": "Eu (⊥ c)", "relative_intensity": 100, "raman_active": false, "kinetic_energy": "O 89%", "motion": "stretches Y–O"}, {"frequency_cm-1": 244, "symmetry": "A2u (∥ c)", "relative_intensity": 75, "raman_active": false, "kinetic_energy": "O 80%, Y 20%", "motion": "stretches Y–O"}, {"frequency_cm-1": 248, "symmetry": "A1g", "relative_intensity": null, "raman_active": true, "kinetic_energy": "Y 94%"}, {"frequency_cm-1": 459, "symmetry": "Eu (⊥ c)", "relative_intensity": 91, "raman_active": false, "kinetic_energy": "O 90%"}, {"frequency_cm-1": 482, "symmetry": "A1g", "relative_intensity": null, "raman_active": true, "kinetic_energy": "O 94%"}, {"frequency_cm-1": 486, "symmetry": "A2u (∥ c)", "relative_intensity": 3, "raman_active": false, "kinetic_energy": "O 99%"}, {"frequency_cm-1": 503, "symmetry": "Eg", "relative_intensity": null, "raman_active": true, "kinetic_energy": "O 95%"}]}, "structure": {"cell": {"a": 3.655, "c": 5.847}, "sites": [["Y", "2d", "1/3", "2/3", 0.2492], ["O", "1a", 0, 0, 0], ["O", "2d", "1/3", "2/3", 0.6467]], "relaxed_in": "r²SCAN", "starting_structure": "a calculated one from the Open Quantum Materials Database"}, "ground_state": {"method": "r²SCAN", "program": "dft", "energy_above_hull_meV_per_atom": 55, "magnetic_order": "none"}, "notes_on_the_results": {"notes": ["The second strongest line, at 459 cm⁻¹, is 91% as strong as the strongest, so a small error could make them change places.", "The Born charges, as means over directions and each element's atoms, are 3.72 for Y and −2.48 for O.", "The remaining notes are on the crystal's structure and ground state.", "The crystal lies 55 meV per atom above another structure of this formula, a measured one (COD 1513300) in space group Ia-3."]}, "run_times": {"this_property": ["r²SCAN DFPT Γ-point phonons, permittivity and Born charges with their ground state (5 atoms, 196 k-points, 256-point k-mesh for the field's response in a reduced basis): 1.8 min on 4 vCPUs (AMD EPYC)."]}}